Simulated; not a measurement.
{"property": "core-level binding energies and their shifts (XPS)", "surface": "α-cristobalite SiO₂(101) with 4.9 single silanols per nm²", "species": "pyrrole (pyrrole), adsorbed whole. No atom of it is within bonding distance of the surface. It donates 1 hydrogen bond.", "structure_from": "r²SCAN+rVV10 in our DFT code relaxed it, after a search with a learned potential. It's the lowest structure found in which the adsorbate stays whole, and its reactions, which may lead lower, weren't searched for. In that functional it lies at -0.76 eV from the clean slab and the free adsorbate.", "series": ["Core levels after adsorption of aromatic rings on α-cristobalite SiO₂(101) with 4.9 single silanols per nm², changing the ring", "Core levels after adsorption of pyrrole on hydroxylated crystalline oxides, changing the oxide", "Core levels after adsorption of pyrrole on hydroxylated SiO₂, changing its form and face", "Core levels after adsorption of pyrrole on the metals, nitrides and oxides that meet in selective deposition, changing the surface"], "slab": "The slab was cut from the bulk crystal, with two sheets of tetrahedra. Its lowest layers are held at the bulk's places, and their cut bonds are capped with H. Its top was annealed with the learned potential PET-MAD-S 1.6, and r²SCAN+rVV10 then chose among several forms. Here its cell has 64 O, 32 Si, 21 H, 4 C and N in all, on 1.63 nm², which makes 0.61 of the added species per nm².", "definition": "A binding energy is the energy that takes one electron out of that atom's core shell, with the other electrons relaxed and the nuclei held, as in the main line of an X-ray photoelectron spectrum (XPS). It counts from the clean face's vacuum level, with the substrate's own lines held where they are on the clean face, as spectra are aligned in practice. A measured spectrum counts from the sample's Fermi level, and so lies several eV lower, so it's the distances between the lines here, the substrate's included, that compare with one. A shift is this line less the other, so that a positive one is a higher binding energy. Its initial-state part is the change in the depth of the shell's Kohn–Sham level without a hole, and its final-state part is the rest, which is negative where the hole is better screened. Satellites, multiplets and vibrations are left out.", "method": "Plane-wave PAW DFT in VASP 6.6.1, in r²SCAN, HSE06 and PBEsol, all on that one structure, with a cutoff of 450 eV, real-space projectors, Gaussian smearing of 0.05 eV, the Γ point, and the Coulomb kernel cut off across the vacuum. The PAW files are O, Si_GW, H, C and N_GW. Each energy is the difference of two self-consistent total energies, with and without the hole (ΔSCF). The hole is spherical and has no spin, and the rest of the core is frozen. The runs have no spin. The electron leaves the slab. Our own classical correction turns the thin slab, with a hole in every cell, into a thick solid with one hole. It treats the hole as a charge in a layered dielectric (after Komsa and Pasquarello, Phys. Rev. Lett. 110, 095505, 2013), whose permittivity is the slab's own answer to a field in r²SCAN. With a hole the bands' fillings are held, with few or no empty bands, so VASP's warnings of too few bands and of their order are expected. The energy is minimised until a step gains under 3 meV, or for at most 16 steps (twice, if those still gain over 30), in PBEsol from the ground state's orbitals, and then in each other functional from the last one's. That aims at the state which grows out of the ground state, though where the hole pulls an empty level down, electrons can drift into it. Charges are Bader's, from critic2, and count the hole's own. They're only a rough guide to a shift, since a hole makes its atom's basin swell, and the border between two atoms of one element moves easily. So a species' gain of Bader electrons overstates what the hole draws from the slab, most of all where its atom is bonded to the surface. A bond here is a distance within about 0.4 Å of the sum of two covalent radii.", "scale": "The calculation gives only differences, so each functional is made to match one measured line of each element, which no shift depends on: N 1s at 405.52 eV in NH3 gas (as given by Jana and Herbert, 2023); C 1s at 290.84 eV in CH4 gas (as given by Wang and Chong, 2025); O 1s at 539.9 eV in H2O gas (as given by Ozaki et al., 2016); Si 2p3/2 at 107.1 eV in SiH4 gas (our estimate from the 107.3 eV that Ozaki et al., 2016 give for Si 2p, which we take for the doublet's centre).", "known_errors": "Our lab check was on OH, water and small molecules on oxides, half of them on TiO₂. r²SCAN missed 14 measured shifts between two lines of one element in one sample by 0.30 eV on average, or 11% of their mean size (HSE06 by 0.31 eV and PBEsol by 0.29 eV), and by 1.1 at most, and had the right sign in 14 of the 14 of 0.2 eV or more. It missed 4 distances between lines of unlike elements by 0.34 eV on average, or 0.16% (HSE06 by 0.26 eV and PBEsol by 0.53 eV), and by 0.5 at most. That met our own marks. It had no case like this one, with such a species on this sort of substrate, so these values' errors may be larger. On the molecules by which we chose the PAW files, r²SCAN's shifts differed on average from those of all-electron PySCF, whose whole core relaxes, by 0.04 eV for N (1%; 8 molecules; 0.02 eV in the final-state part alone), 0.05 eV for C (1%; 10 molecules; 0.03 eV in the final-state part alone), 0.03 eV for O (2%; 8 molecules; 0.05 eV in the final-state part alone) and 0.18 eV for Si (7%; 6 molecules; 0.11 eV in the final-state part alone). In tests on a few insulators and semiconductors, a line moved by 0.03 eV on average and 0.16 at most with the holes twice as far apart, at the same coverage (21 holes, in PBEsol); by 0.03 eV on average and 0.10 at most with a thicker slab (9 holes, in PBEsol); by 0.01 eV on average and 0.08 at most with a finer k-mesh (15 holes, in PBEsol); by 0.03 eV on average and 0.13 at most with a cutoff of 600 eV and exact projectors (9 holes, in r²SCAN). Between our thin slabs of one compound, the distance of the substrate's own lines from each other varies by up to about 0.4 eV (0.7 in SrTiO₃). No shift of a surface species from a free molecule was checked against measurements, and such a one also has the error of the face's vacuum level. The lines are for this coverage, and include the field of the species in the other cells. In three PBEsol tests outside metals, a quarter of the coverage moved a line by 0.14 to 0.37 eV, or 14 to 27% of the species' change to the vacuum level. A line also depends on its structure: bonds 0.02 Å shorter moved one molecule's Hf 4f by 0.22 eV.", "substrate": {"about": "Its own lines are of a hole on one atom near the clean slab's middle, which is only 4 Å under its outermost atoms, moved by their initial-state shifts to the mean of that element's atoms there.", "binding_energy_eV": {"Si 2p3/2": {"r²SCAN": 108.64, "HSE06": 108.69, "PBEsol": 108.4}, "O 1s": {"r²SCAN": 537.97, "HSE06": 537.95, "PBEsol": 537.94}}, "electronic_permittivity_in_the_slab's_middle_in_r²SCAN": 2.2, "change_of_the_vacuum_level_from_the_clean_face's_in_r²SCAN_eV": -0.08}, "lines": [{"line": "N 1s", "atom": "N1", "which_is": "N in pyrrole (which has no bond to the surface), bonded to H and 2 C", "atoms_like_it_with_itself": 1, "bond_lengths_ang": {"H": [1.02], "C": [1.36, 1.37]}, "hydrogen_bonds": ["donated to O, 1.96 Å from the H"], "height_over_the_clean_face's_outermost_heavy_atom_ang": 1.5, "binding_energy_eV": {"r²SCAN": 405.7, "HSE06": 405.74, "PBEsol": 405.73}, "shifts": [{"from": "free pyrrole's N bonded to H and 2 C", "eV": {"r²SCAN": -0.47, "HSE06": -0.45, "PBEsol": -0.51}, "initial-state_part_in_r²SCAN_eV": 0.36, "final-state_part_in_r²SCAN_eV": -0.83}], "in_r²SCAN": {"bader_charge_without_and_with_the_hole_e": [-1.35, -1.3], "species'_gain_of_bader_electrons_with_the_hole": 0.08, "correction_for_the_hole's_images_already_included_eV": 2.26}}, {"line": "C 1s", "atom": "C2", "which_is": "C in pyrrole (which has no bond to the surface), bonded to H, N and C", "atoms_like_it_with_itself": 2, "bond_lengths_ang": {"H": [1.08], "N": [1.37], "C": [1.38]}, "height_over_the_clean_face's_outermost_heavy_atom_ang": 2.3, "binding_energy_eV": {"r²SCAN": 290.63, "HSE06": 290.68, "PBEsol": 290.68}, "shifts": [{"from": "free pyrrole's C bonded to H, N and C", "eV": {"r²SCAN": -0.13, "HSE06": -0.13, "PBEsol": -0.16}, "initial-state_part_in_r²SCAN_eV": 0.56, "final-state_part_in_r²SCAN_eV": -0.69}], "in_r²SCAN": {"bader_charge_without_and_with_the_hole_e": [0.36, -0.78], "species'_gain_of_bader_electrons_with_the_hole": 0.07, "correction_for_the_hole's_images_already_included_eV": 2.29}}, {"line": "C 1s", "atom": "C3", "which_is": "C in pyrrole (which has no bond to the surface), bonded to H and 2 C", "atoms_like_it_with_itself": 2, "bond_lengths_ang": {"H": [1.08], "C": [1.38, 1.42]}, "height_over_the_clean_face's_outermost_heavy_atom_ang": 2.8, "binding_energy_eV": {"r²SCAN": 289.89, "HSE06": 289.93, "PBEsol": 289.96}, "shifts": [{"from": "free pyrrole's C bonded to H and 2 C", "eV": {"r²SCAN": 0.0, "HSE06": 0.0, "PBEsol": -0.03}, "initial-state_part_in_r²SCAN_eV": 0.7, "final-state_part_in_r²SCAN_eV": -0.7}], "in_r²SCAN": {"bader_charge_without_and_with_the_hole_e": [-0.03, -1.23], "species'_gain_of_bader_electrons_with_the_hole": 0.07, "correction_for_the_hole's_images_already_included_eV": 2.31}}], "agreement_of_the_functionals": {"shifts_whose_sign_they_agree_on": 2, "shifts_whose_sign_they_disagree_on": 0, "other_shifts_within_0.1_eV_of_zero_in_one_or_more": 1, "their_mean_span": "0.04 eV, or 21% of the shifts' mean size"}, "structure": {"about": "In Å, with z along the outward normal. The atoms with lines are numbered, and the rest of the species and the slab's nearest atoms follow.", "cell_ang": [[12.857, 0.0, 0.0], [-2.052, 12.692, 0.0], [0.0, 0.0, 22.0]], "atoms": ["N1 0.00 0.00 0.00", "C2 0.17 1.11 0.78", "C3 -1.07 1.51 1.23", "C -2.02 0.60 0.70", "C -1.32 -0.33 -0.06", "H -3.09 0.59 0.87", "H -1.27 2.34 1.88", "H 1.15 1.51 0.97", "H 0.74 -0.47 -0.51", "H -1.66 -1.18 -0.62", "O 2.13 -1.08 -1.76", "H -1.78 1.81 -1.06", "H 1.00 2.33 -1.14", "O -2.14 -2.19 -2.85", "H 3.04 -0.89 -1.48", "O 1.89 2.60 -1.41", "O -1.60 2.31 -1.88", "O -0.98 0.17 -3.38", "Si -1.09 -1.39 -3.78", "Si 1.93 -1.64 -3.28", "O 0.38 -2.00 -3.51", "Si -3.41 -3.19 -2.94", "O -3.74 -3.91 -1.51"]}, "run_times": ["the ground state of a slab in VASP, in PBEsol and then r²SCAN and then HSE06, with its answer to a field (122 atoms): 1,387 s on 16 vCPUs (AMD EPYC).", "a core hole of a slab in VASP, in PBEsol and then r²SCAN and then HSE06, 3 runs (122 atoms): 686 to 729 s each on 16 vCPUs (AMD EPYC, Intel Xeon)."]}